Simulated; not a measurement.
{"formula": "K3(SeO4)F", "space_group": "I4/mcm", "property": "point defect", "of": {"defect": "Cl on O's site"}, "method": {"name": "r²SCAN supercell at one k-point, searched from several starting structures in PBEsol, corrected for its size, and set against HSE06's band edges", "program": "VASP 6.6.1, with our DFT code for the band edges and the permittivity, and pydefect 0.10.1 for the correction"}, "notes": ["Charges from +1 to −1 were calculated, in a supercell of 72 atoms whose images lie 10.3 Å apart. There, at one mean-value k-point, away from Γ, VASP relaxed ten defect structures with PBEsol, and then, with r²SCAN, the best at each charge that the defect held. A relaxation stops, often at its first step in the second functional, once it is predicted to gain under 4 meV more in the first or 8 meV in the second, and that gain is counted. One that runs out of steps may have up to 50 meV left. The size correction (after Kumagai and Oba) uses a static permittivity of 6.5 to 8.8 by axis.", "The remaining notes are on the crystal's structure and ground state.", "The gap in r²SCAN is typically 20 to 30% too narrow, by our tests."], "caution": "Some of these results are doubtful; see the notes after them.", "structure": {"cell": {"a": 7.282, "c": 11.429}, "sites": [["K", "4a", 0, 0, 0.25], ["K", "8h", 0.1875, 0.6875, 0], ["Se", "4b", 0, 0.5, 0.25], ["O", "16l", 0.1286, 0.6286, 0.3356], ["F", "4c", 0, 0, 0]], "relaxed_in": "r²SCAN", "starting_structure": "a calculated one from the Materials Project"}, "values": {"host_band_gap_eV": 6.21, "stable_charges": [1, 0, -1], "transition_levels": [{"charges": "+1/0", "above_valence_band_eV": 2.77, "below_conduction_band_eV": 3.44}, {"charges": "0/-1", "above_valence_band_eV": 3.41, "below_conduction_band_eV": 2.8}], "formation_energy_with_fermi_level_at_valence_band_top_eV": {"+1": -0.19, "0": 2.58, "-1": 5.99}, "formation_energy_with_fermi_level_in_mid_gap_eV": 2.58, "growth_for_these_energies": {"favours_the_defect": "most", "chemical_potentials_from_elements_at_0_K_eV": {"Cl": -1.43, "O": -1.1}, "in_equilibrium_with": ["O₂ gas at 1000 K and 1 bar", "solid KF from the Materials Project", "solid KCl from the Materials Project", "solid K₂Se₂O₅ from the Materials Project"]}, "unpaired_electrons": {"+1": 0, "0": 1, "-1": 0}, "capture_of_a_carrier": {"charge_before": -1, "captures": "hole", "zero_phonon_line_eV": 3.41, "relaxation_energy_eV": 1.37, "mean_phonon_energy_meV": 39, "huang_rhys_factor": 34.8, "classical_barrier_to_nonradiative_capture_eV": 0.76, "emission_peak_if_radiative_eV": 2.04, "emission_width_at_300_K_eV": 0.68}}, "ground_state": {"method": "r²SCAN", "program": "our DFT code", "energy_above_hull_meV_per_atom": 0, "magnetic_order": "none"}, "notes_on_the_results": {"notes": ["Aligned by the mean electrostatic potential, HSE06's valence-band top lies 0.85 eV below r²SCAN's, and its conduction-band bottom 0.42 eV above r²SCAN's, whose gap is 4.94 eV with the supercell's settings. Unless it is said below, a deep level stays put while those edges move, so its depth changes by that edge's shift.", "At a charge of +1, it has 1 Se at 2.22 Å and 3 K at 3.04 Å, where O had 1 Se at 1.65 Å and 3 K at 2.67 to 3.02 Å, and lies 0.7 Å off the site. At a charge of 0, with one unpaired electron and 94% of the atoms' spin on one Cl, one Se and three O, it has 2 Se at 2.58 to 3.41 Å, 5 K at 2.74 to 3.42 Å and 1 O at 3.03 Å, where O had 1 Se at 1.65 Å, 5 K at 2.67 to 3.02 Å and 1 O at 3.17 Å, and lies 0.6 Å off the site, and one O atom has moved 0.7 Å away from the defect's site. At a charge of −1, it has 4 K at 2.67 to 3.13 Å, 1 Se at 2.81 Å, 1 O at 3.05 Å and 1 F at 3.13 Å, where O had 1 Se at 1.65 Å, 4 K at 2.67 to 3.02 Å and 1 O at 3.17 Å, and lies 0.9 Å off the site, and one O atom has moved 1.1 Å away from the defect's site.", "At a charge of −1 the defect can capture a hole from the valence-band top, which frees 3.41 eV. The atoms then move, by 6.8 amu^½ Å in mass-weighted distance, and give 1.37 eV to phonons, so the emission peaks at 2.04 eV. Of that relaxation, 0.51 eV is the correction for the cell's size, mostly for the ions' polarisation beyond it. The motion and its forces are only those within the cell. By the forces that set off that motion, the phonons' mean energy is 39 meV, and so the Huang–Rhys factor is 35. That makes the band 0.55 eV wide at half its height in the cold, and 0.68 eV at 300 K. The two states' parabolas cross 0.76 eV up, which is the classical barrier to capture without light. Any error in HSE06's gap passes into these energies. Stiff modes rule the phonons' mean energy, so the Huang–Rhys factor is a lower bound. The hole is taken from its band's edge, though by this method it first traps itself in this crystal, by 1.02 eV, which would lower the zero-phonon line by as much. In our tests in GaN, this method's emission peaks were 0.15 to 0.9 eV too low.", "Cl₂, F₂ and O₂ are taken as no richer than at 1000 K and 1 bar, and all else is at 0 K. With the Fermi level less than 0.19 eV above the valence-band top, or less than 0.22 eV below the conduction-band bottom, its energy is below zero, so it would form until it had pushed the Fermi level back. The supercell's shape and volume were held, and the strain around this Cl reaches its images, so the formation energies may be too high or too low.", "Only the nearest neighbours are listed, so longer bonds may be left out. HSE06 often makes so wide a gap too narrow, by a few tenths of an eV or, in the widest, by over 2 eV, so levels may lie further from one edge or both than is given, and one just inside the true gap may be missed. The edges' error also passes into the formation energies of charged states, and of those with a shallow or localised carrier."], "on_the_method": {"known_error": "Twenty donors' levels were 0.15 eV from measured ones on average, but the seven deeper than 0.1 eV were 0.4 off and the worst 1.4; formation energies were 0.5 eV off for Schottky and Frenkel pairs, nearly all in halides, and a like calculation of neutral oxygen vacancies was 0.8 eV off."}}, "run_times": {"this_property": ["Our DFT code, r²SCAN single point (18 atoms, 32 k-points): 11 s on 4 vCPUs (Intel Xeon).", "Our DFT code, HSE06 single point (18 atoms, 16 k-points): 21 s on 16 vCPUs (Intel Xeon).", "Our DFT code, r²SCAN single point with band energies (18 atoms, 75 k-points, bands at 4 k-points): 14 s on 4 vCPUs (Intel Xeon).", "Our DFT code, r²SCAN DFPT Γ-point phonons, permittivity and Born charges with their ground state (18 atoms, 32 k-points, further k-points of its own for the field's response): 17 s on 16 vCPUs (AMD EPYC).", "pydefect, finite-size charge corrections, 10 runs: 2 to 3 s each on 4 vCPUs, summing to 21 s.", "Its runs, timed or not, include those on the perfect crystal, and any on an element, but not those behind its hull of competing phases."]}}